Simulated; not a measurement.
{"material": "amorphous P₂O₅ on monolayer MoSe₂", "family": "amorphous insulators on monolayer channels", "design": {"channel": "MoSe2", "host": "P", "guest": null, "share": 0.5, "nitrogen": 0}, "what": "band alignment of amorphous P₂O₅ and monolayer MoSe₂, as the mean of 16 stacks", "method": "A stack is periodic, with one perfect trigonal prismatic sheet of 12 formula units between the two faces of a film of the insulator. The film was melted and quenched alone by the learned potential PET-MAD, with every mass set to 25 u, and four hydrogens on each face, which extra anions balance (two H₂O in an oxide). Restraints kept it within 21 Å, the anions apart, and each hydrogen on an anion near its face. That potential, with D3's dispersion, laid the sheet on the film and set the stack's height. Then r²SCAN+rVV10 relaxed its atoms for up to about eight steps at Γ, and r²SCAN at one other k-point lined up the sheet and the film's middle by the potentials at their atoms. The insulator's edges are medians over 6 cells of the glass alone, which PET-MAD quenched and r²SCAN relaxed. They are from PBE0 with 1/ε∞ of exact exchange, in one snapshot of PET-MAD's zero-point and 300 K vibrations. The sheet is cut from the 2H crystal, as r²SCAN+rVV10 relaxes that. Its edges are the free sheet's in HSE06, each moved as spin–orbit coupling moves r²SCAN's. The code is our DFT code, but for the crystal, the spin–orbit shifts and the glass's ε∞, which are VASP's. The optical permittivity is from r²SCAN in VASP.", "check_against_measurements": {"summary": "This method failed its check, against 20 barriers for holes by photoemission on MoS₂ and WS₂ of one or more layers. A change of insulator was 1.31 eV off (root mean square), where 0.5 was allowed and predicting no change gives 1.28. The values were 1.0 eV off, and the worst, one each of TiO₂ and ZnO, 2.5 eV. Three changes of channel on silica were 0.95 eV off, against 0.57. Six conduction edges by internal photoemission were from 0.4 eV too low to 1.4 eV too high. These figures are from before hydrogen was tethered to the anions in the melt. The channel's gap, which the barrier for electrons subtracts, is unchecked, as are the density, the permittivity and the bonds.", "properties": {}}, "caveats": ["The barriers rest on the dipoles of the film's faces, which the potential and the assumed amount of hydrogen set, and the standard errors leave that out. The potential feels no long-range field, and nothing keeps a film unpolarised. So a stack's barriers are for the film's middle, between faces whose own can differ by 2 eV. An insulator that is grown on a sheet may meet it quite differently, and its screening of the sheet's gap isn't included.", "A stack has a gap if r²SCAN gives it over 0.3 eV at its one k-point. The others are averaged in, and the mean is unsound if they are the majority.", "By our own rule, a cell is partly crystallised if its cations' strongest Bragg peak is over half a perfect crystal's. Glassy ones have 0.15 to 0.4 of it, and some lie between.", "The hybrid's gaps of these glasses can miss those of real films by about 2 eV either way. Silica's is 9.9 eV against a measured 8.9 (Afanas'ev and Stesmans, 2000).", "The quick quench leaves defects in some films, such as molecules of water, or silicon with under four anions."], "percent_of_stacks_with_a_gap": 81.25, "channel_gap_ev": 1.799, "values": {"electron_barrier_ev": 2.018, "hole_barrier_ev": 5.092, "insulator_gap_ev": 8.908, "density_g_cm3": 1.923, "optical_permittivity": 1.993}, "standard_errors_of_sampling": {"electron_barrier_ev": 0.329, "hole_barrier_ev": 0.345, "insulator_gap_ev": 0.166, "density_g_cm3": 0.064, "optical_permittivity": 0.037}, "standard_deviation_between_stacks_ev": 1.287, "with_the_glass_edges_from": {"r2scan": {"electron_barrier_ev": 0.88, "hole_barrier_ev": 2.304}, "hse06": {"electron_barrier_ev": 1.16, "hole_barrier_ev": 3.148}, "dielectric_dependent_pbe0_at_rest": {"electron_barrier_ev": 2.542, "hole_barrier_ev": 5.278}}, "partly_crystallised_but_counted_with_the_rest": {"stacks": "0 of 16", "cells_of_the_glass": "0 of 6"}, "estimate_for_four_sheets": {"how": "No such stack was calculated. Four free sheets' edges are placed by the potentials at their outermost sheet's atoms, in the monolayer's line-up. They are from a 6×6 k-mesh, which can widen the gap by about 0.1 eV.", "electron_barrier_ev": 2.057, "hole_barrier_ev": 5.313, "channel_gap_ev": 1.539}, "definitions": "The barrier for holes is the channel's valence edge less the insulator's, and that for electrons is the insulator's conduction edge less the channel's. By our own rule, the glass's valence edge passes over one filled level for every 20 anions, which in oxides usually puts it 0.2 to 0.7 eV under the highest, and with nitrogen can put it further. Its conduction edge passes over up to as many empty levels that are spread over fewer than ten atoms.", "run_times": ["r²SCAN and HSE06 on the channel in our DFT code, 2 runs (3 to 12 atoms): 10 to 58 s each on 16 vCPUs (AMD EPYC).", "melt, quench and vibrations of the glass with PET-MAD, 6 runs (112 atoms): 2,227 to 4,585 s each on 4 vCPUs (AMD EPYC).", "r²SCAN relaxation of the glass in our DFT code, 6 runs (112 atoms): 419 to 1,302 s each on 16 vCPUs (AMD EPYC, Intel Xeon).", "levels of the glass in our DFT code, once with HSE06 and twice with dielectric-dependent PBE0, 6 runs (112 atoms): 231 to 445 s each on 16 vCPUs (AMD EPYC, Intel Xeon).", "melt and quench of the film with PET-MAD, 16 runs (145 atoms): 1,246 to 2,628 s each on 4 vCPUs (AMD EPYC, Intel Xeon).", "relaxation of the sheet on the film with PET-MAD and D3, 16 runs (181 atoms): 330 to 642 s each on 4 vCPUs (AMD EPYC, Intel Xeon).", "r²SCAN+rVV10 relaxation of the stack in our DFT code, 16 runs (181 atoms): 85 to 397 s each on 16 vCPUs (AMD EPYC, Intel Xeon)."]}